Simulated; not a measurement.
{"formula": "Sr3CoNb2O9", "space_group": "C2/m", "property": "relaxed structure and formation energy", "method": {"name": "r²SCAN+U (U = 2.3 eV on Co)", "program": "dft", "known_error": "On oxides and halides with a U in our tests, it missed measured formation enthalpies by 0.03 eV per atom and volumes by 1% on average. Its competing phases and elements may have used any of our builds. Put on one zero, their energies agreed within 0.13 meV per atom in nine of ten, but about one magnetic run in fifty ended in another state."}, "notes": ["A learned potential took the relaxation's first steps, and DFT finished it. No distortion of lower symmetry was looked for, except any that an order of spins or orbitals brings, so the crystal may be unstable against one.", "The hull is built from a list of measured and predicted phases of these elements, in the same method. Most of those were relaxed by a learned potential and then loosely by DFT, which in a few left the potential's cell as it was.", "The energies of the metals with a U, and of O₂, F₂ and Cl₂, each have a shift that is fitted to measured formation enthalpies.", "A label such as Sr1 counts that element's sites, in the structure's order.", "The formation energy is relative to fcc Sr (ferromagnetic in r²SCAN, unlike the real metal; the moments lower that metal by about 8 meV per Sr atom), Co's fitted energy, bcc Nb and O₂'s fitted energy.", "Its gap is called direct or indirect in the zone of the magnetic cell, which is twice as large as the crystal's primitive cell and folds its bands.", "In our tests on oxides, the gap in r²SCAN with a U missed measured ones by 0.5 eV on average, and was about as often too wide as too narrow.", "r²SCAN+U can choose the wrong magnetic order, or give one to a crystal that really has none.", "With a U, an order of the d orbitals can distort a crystal far more than it really does."], "caution": "Some of these results are doubtful; see the notes after them.", "values": {"formation_energy_eV_per_atom": -3.044, "energy_above_hull_meV_per_atom": 0, "band_gap_eV": 2.33, "gap_is_direct": false, "least_direct_gap_eV": 2.51, "density_g_per_cm3": 5.58, "volume_Å3_per_atom": 12.92, "magnetic_order": "antiferromagnetic", "kind_of_order_is_decided_in_this_method": true, "net_moment_μB_per_formula_unit": 0.0, "dimensions_of_bonding": 3, "is_polar": false, "nearest_neighbours_Å": {"Nb–O": 1.91, "Co–O": 2.05, "Sr–O": 2.8}, "neighbours": {"Sr1 and Sr2": "12 O at 2.80 to 2.89 Å [SrO₁₂ cuboctahedron]", "Co": "6 O (2 at 2.05 and 4 at 2.06 Å) [CoO₆ octahedron]", "Nb": "6 O (3 at 1.91 and 3 at 2.06 Å) [NbO₆ octahedron, angles 87 to 94°]", "O1 and O2": "2 Nb at 2.06 Å (180° apart) and 4 Sr at 2.83 to 2.85 Å", "O3 and O4": "1 Nb at 1.91 Å, 1 Co at 2.05 to 2.06 Å (Nb–O–Co 175 to 177°) and 4 Sr at 2.80 to 2.89 Å"}, "shortest_distances_of_other_pairs_Å": {"Sr–Nb": 3.39, "Sr–Co": 3.46, "Co–Nb": 3.95, "Sr–Sr": 3.96}, "lowest_mixture_of_other_formulas": [{"formula": "Sr5Nb4O15", "space_group": "P-3c1", "share_of_atoms": 0.533, "formation_energy_eV_per_atom": -3.308, "structure_is_from": "the Materials Project"}, {"formula": "Sr4Nb2O9", "space_group": "P6_3/m", "share_of_atoms": 0.333, "formation_energy_eV_per_atom": -3.271, "structure_is_from": "the Materials Project"}, {"formula": "CoO", "space_group": "P6_3mc", "share_of_atoms": 0.133, "formation_energy_eV_per_atom": -1.233, "structure_is_from": "the Materials Project"}], "energy_above_that_mixture_meV_per_atom": -25}, "structure": {"cell": {"a": 9.822, "b": 5.665, "c": 6.966, "beta": 90.09}, "sites": [["Sr", "2a", 0, 0, 0], ["Sr", "4i", 0.3358, 0, 0.3347], ["Co", "2c", 0, 0, 0.5], ["Nb", "4i", 0.3326, 0, 0.8207], ["O", "2b", 0, 0.5, 0], ["O", "4e", 0.25, 0.25, 0], ["O", "4i", 0.1679, 0, 0.6758], ["O", "8j", 0.0854, 0.2553, 0.328]], "relaxed_in": "r²SCAN+U (U = 2.3 eV on Co)", "before_relaxation": {"source": "a calculated one from the Alexandria database", "space_group": "P-3m1", "cell": {"a": 5.727, "c": 7.022}, "sites": [["Sr", "1a", 0, 0, 0], ["Sr", "2d", "1/3", "2/3", 0.3344], ["Co", "1b", 0, 0, 0.5], ["Nb", "2d", "1/3", "2/3", 0.8193], ["O", "3e", 0.5, 0, 0], ["O", "6i", 0.1683, 0.8317, 0.6699]]}}, "notes_on_the_results": {"notes": ["The crystal's structure is within 0.1 Å of space group P-3m1.", "The crystal's relaxation began in space group P-3m1 with 15 atoms in the primitive cell, and didn't keep that symmetry.", "Through its 12 O, Sr1 shares faces with 6 Sr, 2 Co and 6 Nb, and corners with 12 Sr. Through its 12 O, Sr2 shares faces with 6 Sr, 3 Co and 5 Nb, and corners with 12 Sr. Through its 6 O, Co shares faces with 8 Sr, and corners with 6 Nb. Through its 6 O, Nb shares faces with 8 Sr, and corners with 3 Co and 3 Nb (Nb–O–Nb 180°).", "The CoO in the mixture lies 4 meV per atom below its usual form, which is in space group Fm-3m (COD 1533087).", "No other structure of this formula was found to lie lower.", "Occupations of the d shells' natural orbitals, out of 1 for each spin, with U = 2.3 eV on Co: Co, majority 1.00, 0.99 × 4 and minority 0.98 × 2, 0.13, 0.12, 0.05.", "The electrons with a U may settle in several states, and this is the lowest that a search found in this cell. The orbitals with a U have less symmetry than the starting structure, and the atoms were free to follow."]}, "run_times": {"relaxation_and_ground_state": ["The learned potential PET-OMat, first guess at the structure, which DFT may not use (15 atoms): 13 s on 4 vCPUs (AMD EPYC).", "r²SCAN+U single point (15 atoms, 4×4×4 k-mesh, spin-polarised): 25 s on 4 vCPUs (AMD EPYC).", "r²SCAN+U search for the lowest filling of the orbitals, 3 runs (spin-polarised, light settings): from 18 s (30 atoms, 8 k-points) to 86 s (15 atoms, 18 k-points) on 4 vCPUs (AMD EPYC), summing to 2.6 min.", "r²SCAN+U single point, 9 runs (15 atoms): from 9 s (48 k-points, light settings) to 19 s (4×4×4 k-mesh, spin-polarised, light settings) on 4 vCPUs (AMD EPYC), summing to 2.5 min.", "r²SCAN+U single point, 7 runs (30 atoms, spin-polarised, light settings): from 9 s (18 k-points) to 18 s (24 k-points) on 16 vCPUs (AMD EPYC), summing to 95 s.", "r²SCAN+U relaxation, 5 runs (spin-polarised): from 16 s (15 atoms, 4×4×4 k-mesh, 6 steps) to 68 s (30 atoms, 120 k-points, 2 steps) on 16 vCPUs (AMD EPYC), summing to 2.4 min.", "r²SCAN+U single point with band energies, 2 runs (30 atoms, 120 k-points, spin-polarised): 55 s (bands at 52 k-points) and 73 s (bands at 106 k-points) on 16 vCPUs (AMD EPYC).", "Together these used 2.0 vCPU-hours."]}}